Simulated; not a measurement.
{"formula": "YAg3P2S8", "space_group": "C2/c", "property": "band gap under pressure", "method": {"name": "r²SCAN, from cells of slightly less and more volume with the shape and atoms relaxed, at 0 K", "program": "dft", "known_error": "In our tests of r²SCAN on nine mostly stiff crystals without moments, the gap's dE/d ln V was on average 1.0 eV from the measured one and its dE/dP 7 meV per GPa, though a soft crystal's error per GPa can be many times that."}, "notes": ["The remaining notes are on the crystal's structure and ground state.", "r²SCAN puts Cu's and Ag's filled d levels too high, so such a compound's gap is typically 0.6 to 1.1 eV too narrow, and can close."], "caution": "Some of these results are doubtful; see the notes after them.", "values": {"gap_slope_with_pressure_meV_per_GPa": -12.8, "gap_slope_with_log_volume_eV": 0.5, "least_direct_gap_slope_with_log_volume_eV": 0.59, "hydrostatic_bulk_modulus_GPa": 39.3}, "structure": {"cell": {"a": 17.012, "b": 9.281, "c": 9.454, "beta": 123.32}, "sites": [["Ag", "4e", 0, 0.0681, 0.25], ["Ag", "8f", 0.151, 0.1138, 0.7749], ["Y", "4e", 0, 0.4672, 0.25], ["P", "8f", 0.098, 0.2575, 0.0679], ["S", "8f", 0.0419, 0.3224, 0.5803], ["S", "8f", 0.1251, 0.0527, 0.0235], ["S", "8f", 0.1346, 0.2636, 0.3123], ["S", "8f", 0.1684, 0.4057, 0.0195]], "relaxed_in": "r²SCAN", "starting_structure": "a calculated one from the Materials Project"}, "ground_state": {"method": "r²SCAN", "program": "dft", "energy_above_hull_meV_per_atom": 0, "band_gap_eV": 2.28, "magnetic_order": "none"}, "notes_on_the_results": {"notes": ["With 2% less and more volume (steps of 0.02 in ln V), and the shape and atoms relaxed, the pressure changes by +0.83 and −0.74 GPa, which is a bulk modulus of 39.3 GPa. Each 1% of volume changes a by 0.52%, b by 0.30% and c by 0.22%, and the angles too.", "The r²SCAN gap changes by −10 meV when squeezed and by +10 meV when stretched, so dE/d ln V is 0.50 eV and dE/dP is −12.8 meV per GPa.", "The least direct gap changes by −13 meV when squeezed and by +11 meV when stretched, so its dE/d ln V is 0.59 eV and its dE/dP is −15.0 meV per GPa.", "A slope of under 1 eV in the volume is within the method's error, so even its sign is unsure."]}, "run_times": {"this_property": ["r²SCAN relaxation in a fixed cell, 7 runs (28 atoms, 72 k-points): from 36 s (4 steps) to 70 s (6 steps) on 16 vCPUs (AMD EPYC), summing to 5.7 min.", "r²SCAN single point with band energies, 3 runs (28 atoms, 16 k-points): from 16 s (bands at 30 k-points) to 21 s (bands at 40 k-points) on 16 vCPUs (AMD EPYC), summing to 56 s.", "Together these used 1.8 vCPU-hours."]}}